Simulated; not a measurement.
{"material": "I4/mmm In(110) on I-42d MgGeAs₂(110)", "family": "metals on semiconductors and insulators", "design": {"substrate": "MgGeAs2", "film": "In", "fit": 1}, "method": "One abrupt interface between two stoichiometric slabs in vacuum, at 0 K, with the film strained to the substrate. Indices are on the axes of each space group's standard setting. Each crystal was relaxed beforehand in r²SCAN+rVV10 in VASP. The learned potential PET-MAD ranked its faces and endings, and with D3 chose the arrangement, and but for magnetic metals and some other magnets set the film's thinning and inner displacements and each slab's far face, which DFT holds as they are. r²SCAN+rVV10 in our DFT code (PAW, 480 eV, dipole correction) relaxed up to 6 Å on each side of the interface, and the same atoms of each slab alone, for up to three pairs of endings. The values are those of the pair with the highest work of separation less the cost of its two cuts, which is the potential's less what the bare slabs gain in DFT. Band edges are those of the unstrained bulk crystals in HSE06, plus any spin–orbit shift from r²SCAN in VASP, lined up by the atoms' potentials in each slab's middle, and followed to the interface along any field there.", "check_against_measurements": {"summary": "The barriers were compared with published measurements on 249 pairs, whatever face was measured and with a pair's two barriers related by its measured gap, and were 0.45 eV off for electrons and 0.53 for holes (root mean square), with the largest misses on wide gaps. Their differences between two substrates under one metal beat predicting none, though for electrons only narrowly without the gaps of over 5 eV, but those between two metals on one substrate didn't: they were 0.44 eV off against 0.38, though 70% of those measured at 0.2 eV or more had the right sign. The works were compared with those of 62 pairs, mostly from liquid drops on ceramics or glass and then raised by 28% (the median by which the solid metals' calculated surface energies exceed their liquids' measured surface tensions), and were 0.76 J/m² too high on average, most of all on nitrides, SiC and diamond, and their differences were worse than predicting none (1.04 against 0.54 J/m²). The dipole is unchecked. Where two metals' barriers were calculated to differ by 0.65 eV or more, the measured difference was typically a third of that, so a ranking of metals is the calculation's, and may not hold in real contacts. The 25 electron barriers that were calculated at 0.6 eV or less, with 1.5 eV or more for holes, were 0.5 eV too low on average. About a fifth of the library was added after this comparison: most of its magnets, ordered alloys and semimetals, every crystal of over 24 atoms, and those with Pr, Nd or a noble gas. Eleven electron barriers with those metals, seven of them Cr's, were then 0.77 eV off, or 0.43 without Cr on BN, which was 2.2 eV too low. Three more were stopped unfinished.", "properties": {"electron barrier": {"bar": "missed, with an error in a change of substrate of 0.63 eV, against a bar of 0.40 and 1.31 for predicting no change", "least_change_taken_as_resolved": "0.65 eV"}, "hole barrier": {"bar": "missed, with an error in a change of substrate of 0.80 eV, against a bar of 0.40 and 1.71 for predicting no change", "least_change_taken_as_resolved": "0.8 eV"}}, "failed": {"a barrier's change between two metals on one substrate": "an error of 0.44 eV, against a bar of 0.40 and 0.38 for predicting no change", "work of separation": "an error in a change of 1.04 J/m², against a bar of 0.45 and 0.54 for predicting no change"}}, "warnings": ["Nothing tests how far the two crystals would react in time, or whether this interface could be grown. Other faces, endings or oxygen contents can give very different values."], "caution": "Some of these results are doubtful; see the notes after them.", "substrate": {"formula": "MgGeAs2", "space_group": "I-42d", "face": "(110)", "cells_in_the_ending": 1, "outer_planes_before_relaxing": "MgGeAs₂, MgGeAs₂ at 2.2 Å", "on_the_relaxed_bare_face": "each element's outermost atom lies at a depth of 0.0 Å for As, 0.8 Å for Mg and 0.9 Å for Ge", "hse06_gap_eV": 1.51, "r2scan_rvv10_gap_without_spin_orbit_coupling_eV": 1.25, "spin_orbit_coupling_included": true, "bare_ionisation_energy_eV": 5.35, "bare_electron_affinity_eV": 3.83}, "film": {"formula": "In", "space_group": "I4/mmm", "face": "(110)", "cells_in_the_ending": 1, "outer_planes_before_relaxing": "In, In at 2.3 Å", "note": "The lattice lengths are the unstrained crystal's, and the bare levels the strained film's.", "bare_work_function_eV": 4.14}, "fit": "8 cells of In(110) on 2 of MgGeAs₂(110), with [1-1-1] along [1-11], in 93.1 Å² and 128 atoms; the film is strained by +4.7% and +0.7% in the plane and −4.2% along its normal", "values": {"electron_barrier_eV": 0.74, "hole_barrier_eV": 0.77, "work_of_separation_J_per_m2": 1.01, "shortest_distance_across_A": 2.62, "interface_dipole_eV": -0.44}, "standard_errors": {}, "definitions": {"electron_barrier_eV": "The substrate's conduction edge less the Fermi level.", "hole_barrier_eV": "The Fermi level less the substrate's valence edge.", "work_of_separation_J_per_m2": "The energy to part the interface into two relaxed slabs, with the film still strained.", "shortest_distance_across_A": "The shortest distance between an atom of the substrate and one of the film.", "interface_dipole_eV": "How far joining raises the film's levels against the substrate's, from where a common vacuum level puts them."}, "search": ["the learned potential PET-MAD, with D3's dispersion, relaxed 32 placings, and has a work of separation of 1.02 J/m² for this one", "MgGeAs₂ ends, before relaxing and in one cell of its face, in MgGeAs₂, MgGeAs₂ at 2.2 Å"], "other_endings": [], "bonding": "shortest distance across 2.62 Å (In–As, the film's atom first); contacts within 1.17 times their covalent radii and 0.7 Å of both atoms' shortest: In–As 5.4 per nm² at 2.62–2.84 Å, In–Ge 2.1 per nm² at 2.69–2.70 Å, In–Mg 3.2 per nm² at 2.92–3.16 Å", "structure": {"cell_A": [[6.95, 0.0, 0.0], [3.217, 13.39, 0.0], [0.0, 0.0, 46.08]], "symbols": "As Mg Ge As As Mg Ge As As Mg Ge As As Mg Ge As As Mg Ge As As Mg Ge As As Mg Ge As As Mg Ge As As Mg Ge As As Mg Ge As As Mg Ge As As Mg Ge As As Mg Ge As As Mg Ge As As Mg Ge As As Mg Ge As As Mg Ge As As Mg Ge As As Mg Ge As As Mg Ge As As Mg Ge As As Mg Ge As In In In In In In In In In In In In In In In In In In In In In In In In In In In In In In In In In In In In In In In In", "substrate_atoms": 88, "positions_from_the_learned_potential_A": [[2.47, 0.64, 6.6], [2.82, 3.09, 7.38], [5.57, 6.54, 7.47], [5.22, 4.19, 6.97], [5.89, 0.88, 8.98], [8.51, 6.7, 9.0], [6.04, 3.31, 9.1], [1.39, 4.11, 9.26], [4.88, 4.09, 11.12], [5.07, 6.69, 11.23], [2.56, 3.35, 11.24], [2.45, 0.91, 11.3], [1.5, 4.27, 13.23], [6.02, 3.35, 13.33], [1.61, 6.7, 13.33], [5.79, 0.75, 13.43], [2.31, 0.75, 15.33], [2.54, 3.35, 15.43], [5.08, 6.7, 15.43], [4.98, 4.27, 15.54], [5.91, 0.92, 17.43], [1.61, 6.7, 17.53], [6.02, 3.35, 17.53], [1.38, 4.1, 17.64], [4.85, 4.1, 19.53], [5.08, 6.7, 19.64], [2.54, 3.35, 19.64], [2.44, 0.92, 19.74], [1.5, 4.27, 21.63], [6.02, 3.35, 21.74], [1.61, 6.7, 21.74], [5.79, 0.75, 21.84], [2.32, 0.76, 23.74], [2.56, 3.35, 23.84], [5.08, 6.69, 23.83], [5.01, 4.27, 23.97], [5.9, 0.93, 25.82], [8.52, 6.69, 25.96], [6.12, 3.35, 25.94], [1.47, 4.1, 26.1], [4.92, 4.05, 27.96], [6.97, 0.11, 28.02], [2.58, 3.26, 28.12], [2.49, 0.85, 28.19], [7.55, 7.33, 6.6], [7.9, 9.78, 7.38], [3.71, 13.23, 7.47], [3.35, 10.88, 6.97], [4.02, 7.57, 8.98], [3.42, 0.01, 9.0], [4.17, 10.01, 9.1], [6.47, 10.81, 9.26], [3.02, 10.78, 11.12], [10.16, 13.38, 11.23], [7.65, 10.05, 11.24], [7.54, 7.61, 11.3], [6.59, 10.96, 13.23], [4.15, 10.04, 13.33], [6.69, 13.39, 13.33], [3.92, 7.45, 13.43], [7.39, 7.45, 15.33], [7.63, 10.04, 15.43], [3.22, 13.39, 15.43], [3.11, 10.96, 15.54], [4.04, 7.61, 17.43], [6.69, 13.39, 17.53], [4.15, 10.04, 17.53], [6.46, 10.8, 17.64], [2.99, 10.8, 19.53], [3.22, 13.39, 19.64], [7.63, 10.04, 19.64], [7.52, 7.61, 19.74], [6.59, 10.96, 21.63], [4.15, 10.04, 21.74], [6.69, 13.39, 21.74], [3.92, 7.45, 21.84], [7.39, 7.45, 23.74], [7.63, 10.04, 23.83], [0.01, 0.0, 23.83], [3.11, 10.97, 23.94], [4.01, 7.64, 25.83], [6.68, 13.38, 25.95], [4.18, 10.07, 25.93], [6.49, 10.79, 26.04], [2.95, 10.85, 27.91], [5.16, 6.66, 27.92], [7.58, 10.02, 28.07], [7.62, 7.58, 28.26], [6.28, 10.66, 39.48], [7.98, 12.33, 37.24], [6.28, 10.66, 35.0], [7.96, 12.2, 32.88], [6.63, 10.77, 30.49], [2.8, 10.66, 39.48], [4.51, 12.33, 37.24], [2.8, 10.66, 35.0], [4.22, 12.2, 32.54], [3.88, 9.76, 30.17], [6.47, 0.62, 39.48], [1.23, 2.29, 37.24], [6.47, 0.62, 35.0], [1.04, 2.21, 32.75], [6.06, 0.66, 30.74], [3.0, 0.62, 39.48], [4.7, 2.29, 37.24], [3.0, 0.62, 35.0], [4.24, 2.44, 32.57], [2.9, 0.38, 30.75], [6.41, 3.97, 39.48], [8.11, 5.64, 37.24], [6.41, 3.97, 35.0], [8.08, 5.98, 32.81], [6.09, 3.81, 30.43], [2.93, 3.97, 39.48], [4.64, 5.64, 37.24], [2.93, 3.97, 35.0], [4.6, 5.55, 32.63], [2.15, 4.18, 30.62], [6.34, 7.32, 39.48], [8.05, 8.99, 37.24], [6.34, 7.32, 35.0], [8.55, 9.09, 32.22], [6.19, 7.46, 30.75], [2.87, 7.32, 39.48], [4.57, 8.99, 37.24], [2.87, 7.32, 35.0], [4.67, 8.98, 33.04], [2.77, 7.02, 29.98]], "relaxed_positions_A": [[2.47, 0.64, 6.6], [2.82, 3.09, 7.38], [5.57, 6.54, 7.47], [5.22, 4.19, 6.97], [5.89, 0.88, 8.98], [8.51, 6.7, 9.0], [6.04, 3.31, 9.1], [1.39, 4.11, 9.26], [4.88, 4.09, 11.12], [5.07, 6.69, 11.23], [2.56, 3.35, 11.24], [2.45, 0.91, 11.3], [1.5, 4.27, 13.23], [6.02, 3.35, 13.33], [1.61, 6.7, 13.33], [5.79, 0.75, 13.43], [2.31, 0.75, 15.33], [2.54, 3.35, 15.43], [5.08, 6.7, 15.43], [4.98, 4.27, 15.54], [5.91, 0.92, 17.43], [1.61, 6.7, 17.53], [6.02, 3.35, 17.53], [1.38, 4.1, 17.64], [4.85, 4.1, 19.53], [5.08, 6.7, 19.64], [2.54, 3.35, 19.64], [2.44, 0.92, 19.74], [1.5, 4.27, 21.63], [6.02, 3.35, 21.74], [1.61, 6.7, 21.74], [5.79, 0.75, 21.84], [2.31, 0.76, 23.73], [2.57, 3.35, 23.84], [5.08, 6.7, 23.84], [5.0, 4.27, 23.96], [5.89, 0.93, 25.81], [8.5, 6.67, 25.97], [6.1, 3.34, 25.93], [1.45, 4.08, 26.08], [4.88, 4.1, 27.91], [7.01, 0.1, 28.0], [2.56, 3.24, 28.1], [2.54, 0.84, 28.16], [7.55, 7.33, 6.6], [7.9, 9.78, 7.38], [3.71, 13.23, 7.47], [3.35, 10.88, 6.97], [4.02, 7.57, 8.98], [3.42, 0.01, 9.0], [4.17, 10.01, 9.1], [6.47, 10.81, 9.26], [3.02, 10.78, 11.12], [10.16, 13.38, 11.23], [7.65, 10.05, 11.24], [7.54, 7.61, 11.3], [6.59, 10.96, 13.23], [4.15, 10.04, 13.33], [6.69, 13.39, 13.33], [3.92, 7.45, 13.43], [7.39, 7.45, 15.33], [7.63, 10.04, 15.43], [3.22, 13.39, 15.43], [3.11, 10.96, 15.54], [4.04, 7.61, 17.43], [6.69, 13.39, 17.53], [4.15, 10.04, 17.53], [6.46, 10.8, 17.64], [2.99, 10.8, 19.53], [3.22, 13.39, 19.64], [7.63, 10.04, 19.64], [7.52, 7.61, 19.74], [6.59, 10.96, 21.63], [4.15, 10.04, 21.74], [6.69, 13.39, 21.74], [3.92, 7.45, 21.84], [7.39, 7.45, 23.74], [7.64, 10.03, 23.82], [0.01, 0.0, 23.83], [3.11, 10.97, 23.94], [3.99, 7.63, 25.82], [6.69, 13.34, 25.92], [4.17, 10.06, 25.93], [6.48, 10.76, 26.03], [2.93, 10.85, 27.91], [5.17, 6.7, 27.92], [7.56, 10.0, 28.08], [7.65, 7.56, 28.3], [6.32, 10.77, 39.51], [8.02, 12.44, 37.27], [6.31, 10.77, 35.03], [7.95, 12.29, 32.89], [6.66, 10.79, 30.5], [2.84, 10.77, 39.51], [4.55, 12.44, 37.27], [2.84, 10.77, 35.03], [4.18, 12.21, 32.52], [3.92, 9.72, 30.13], [6.51, 0.72, 39.51], [1.26, 2.39, 37.27], [6.51, 0.72, 35.03], [1.0, 2.27, 32.75], [6.02, 0.61, 30.69], [3.03, 0.72, 39.51], [4.74, 2.39, 37.27], [3.03, 0.72, 35.03], [4.14, 2.49, 32.47], [2.84, 0.37, 30.72], [6.44, 4.07, 39.51], [8.15, 5.74, 37.27], [6.44, 4.07, 35.03], [8.17, 5.96, 32.89], [6.01, 3.68, 30.35], [2.97, 4.07, 39.51], [4.67, 5.74, 37.27], [2.97, 4.07, 35.03], [4.71, 5.57, 32.66], [1.99, 4.19, 30.56], [6.38, 7.42, 39.51], [8.09, 9.09, 37.27], [6.38, 7.42, 35.03], [8.58, 9.13, 32.25], [6.28, 7.47, 30.78], [2.9, 7.42, 39.51], [4.61, 9.09, 37.27], [2.9, 7.42, 35.03], [4.7, 9.04, 33.06], [2.84, 6.97, 30.0]], "largest_force_eV_per_A": 0.027}, "notes_on_the_results": {"known_limit": "Against measurements of liquid metals on crystals with a gap, this method's works of separation did worse than predicting no change. They are those of ideal, clean faces, and can be many times the measured ones, above all on diamond, SiC and nitrides. Our DFT code often warns that a k-mesh, which is shifted off Γ, lacks the crystal's symmetry. For 107 bulk crystals with that warning, the HSE06 gaps were within 0.1 eV of VASP's. Its effect on the slabs is untested. ", "warnings": ["The joined cell has rearranged, moving an atom of In in In by 1.6 Å, and another search could end elsewhere.", "The calculated cell of In differs in shape from its measured one by over 5%, so the fit and the strains may not be the real crystal's.", "In the joined cell, through much of the slab of In, some distances between neighbours have changed by about 0.4 Å beyond any strain, so it may no longer have the structure that is named."]}, "run_times": ["structure search with the learned potential PET-MAD and D3 (128 atoms): 246 s on 16 vCPUs (AMD EPYC).", "r²SCAN+rVV10 potentials and edges of a bulk crystal in our DFT code (8 atoms): 6 s on 16 vCPUs (AMD EPYC).", "HSE06 band edges of a bulk crystal in our DFT code (8 atoms): 21 s on 16 vCPUs (AMD EPYC).", "r²SCAN+rVV10 relaxation of a slab in our DFT code, 3 runs (40 to 128 atoms): 58 to 797 s each on 16 vCPUs (Intel Xeon).", "r²SCAN+rVV10 single point of a slab in our DFT code (128 atoms): 296 s on 60 vCPUs (AMD EPYC).", "r²SCAN+rVV10 single point of a slab in our DFT code, 2 runs (40 to 88 atoms): 51 to 246 s each on 16 vCPUs (AMD EPYC, Intel Xeon)."]}